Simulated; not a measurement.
{"formula": "Li3As", "space_group": "P6_3/mmc", "property": "relaxed structure and formation energy", "method": {"name": "r²SCAN", "program": "dft", "known_error": "On compounds other than oxides and halides in our tests, it missed measured formation enthalpies by 0.06 eV per atom and volumes by 1.6% on average. Its competing phases and elements may have used one too. Put on one zero, their energies agreed within 0.13 meV per atom in nine of ten, but about one magnetic run in fifty ended in another state."}, "notes": ["A learned potential took the relaxation's first steps, and DFT finished it. No distortion of lower symmetry was looked for, except any that an order of spins or orbitals brings, so the crystal may be unstable against one.", "The hull is built from a list of measured and predicted phases of these elements, in the same method. Most of those were relaxed by a learned potential and then loosely by DFT, which in a few left the potential's cell as it was.", "A label such as Li1 counts that element's sites, in the structure's order.", "The formation energy is relative to bcc Li and black As (not its usual form)."], "structure": {"cell": {"a": 4.353, "c": 7.772}, "sites": [["Li", "2b", 0, 0, 0.25], ["Li", "4f", "1/3", "2/3", 0.5848], ["As", "2c", "1/3", "2/3", 0.25]], "relaxed_in": "r²SCAN", "before_relaxation": {"source": "a measured one from the Crystallography Open Database", "space_group": "P6_3/mmc", "cell": {"a": 4.387, "c": 7.81}, "sites": [["Li", "2b", 0, 0, 0.25], ["Li", "4f", "1/3", "2/3", 0.597], ["As", "2c", "1/3", "2/3", 0.25]]}}, "values": {"formation_energy_eV_per_atom": -0.823, "energy_above_hull_meV_per_atom": 0, "cohesive_energy_eV_per_atom": 2.72, "band_gap_eV": 1.05, "gap_is_direct": false, "least_direct_gap_eV": 2.38, "density_g_per_cm3": 2.49, "volume_Å3_per_atom": 15.94, "magnetic_order": "none", "dimensions_of_bonding": 3, "is_polar": false, "nearest_neighbours_Å": {"Li–As": 2.51, "Li–Li": 2.57}, "neighbours": {"Li1": "3 As at 2.51 Å and 6 Li at 2.82 Å", "Li2": "7 Li (1 at 2.57, 3 at 2.82 and 3 at 2.84 Å) and 4 As (1 at 2.60 and 3 at 2.82 Å) [LiAs₄ tetrahedron, angles 101 to 117°]", "As": "11 Li (3 at 2.51, 2 at 2.60 and 6 at 2.82 Å)"}, "lowest_mixture_of_other_formulas": [{"formula": "Li27As10", "space_group": "C2/m", "share_of_atoms": 0.925, "formation_energy_eV_per_atom": -0.765, "structure_is_from": "the Materials Project"}, {"formula": "Li", "share_of_atoms": 0.075}], "energy_above_that_mixture_meV_per_atom": -115}, "measured": ["Measured at an unlisted temperature: a = 4.387 Å and c = 7.810 Å (Zeitschrift für Physikalische Chemie, Abteilung B: Chemie der Elementarprozesse, Aufbau der Materie 37, 323, 1937; COD 1010288). Cells that old were often given in kX units, and so may be 0.2% too short. The relaxed volume is 2.0% smaller. In the measured cell, the relaxed fractional coordinates put every atom within 0.10 Å of its measured place.", "Measured: density 2.42 g/cm³ (hexagonal, calculated density).", "Measured: density 2.45 g/cm³ (X-ray density).", "Measured: formation enthalpy -340 kJ/mol.", "Measured: volume 16.27 Å³/atom (diffraction)."], "notes_on_the_results": {"notes": ["Through its 3 As, Li1 shares edges with 6 Li, and corners with 18 Li (Li–As–Li 90 to 153°). Through its 4 As, Li2 shares a face with 1 Li, edges with 6 Li, and corners with 25 Li (Li–As–Li 90 to 180°).", "Learned potentials relaxed some other structures of this formula and put them higher, and DFT didn't calculate them, so one may still be lower. The nearest are in space groups Fm-3m and P6_3/mcm, and are estimated to lie about 25 and 50 meV per atom higher.", "The relaxed crystal is itself among the listed phases, one from the Materials Project, and the Materials Project or the COD lists a sample in its space group.", "No moments survive from a start with parallel spins.", "The band gap is indirect, from Γ to K. The least direct gap lies at Γ.", "At its size, the gap in r²SCAN is typically 20 to 40% too narrow, by our tests, and can be under half the real one."]}, "run_times": {"relaxation_and_ground_state": ["r²SCAN single point, 2 runs (8 atoms): 6 s (405 k-points) and 7 s (81 k-points, spin-polarised) on 4 vCPUs (AMD EPYC).", "r²SCAN relaxation (8 atoms, 81 k-points, 5 steps): 7 s on 4 vCPUs (AMD EPYC).", "r²SCAN single point with band energies, 2 runs (8 atoms, 81 k-points): 5 s (bands at 12 k-points) and 6 s (bands at 65 k-points) on 4 vCPUs (AMD EPYC).", "Together these used 2.1 vCPU-minutes."]}}